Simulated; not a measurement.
{"film": "amorphous SrTiO₃", "guest": "K", "method": "Plane-wave PAW DFT in our DFT code, at Γ, in fixed periodic cells with one added atom of the guest. Many starts were proposed by a learned potential, and r²SCAN found every structure here, with a cutoff of 330 eV, coarse grids and a held total spin. Energies are single points at those structures, with a free spin and the program's search for lower electronic states, in r²SCAN, r²SCAN+rVV10 and PBEsol at 570 eV, and in HSE06 and DD-PBE0 at 510 eV. (The cutoffs are smooth, and the program's warnings quote their upper ends, 10% higher.) Another method may prefer another site, spin or path than r²SCAN's. DD-PBE0 is PBE0 with 1/ε∞ of exact exchange, here 0.26. A full shell with a wide gap was tested for a magnetic state only in r²SCAN. There is no spin–orbit coupling, and no thermal or zero-point term. A cell's highest filled and lowest empty Kohn–Sham levels are given where they lie at the guest, shifted for its images, which can put them outside the gap.", "cells": "The film is modelled by 6 periodic cells, with no surface, which were chosen from 8 for a low energy and a wide gap. First the learned potential PET-MAD-S 1.6 quenched them from the melt at a median rate of about 60 K/ps, with springs to keep hot anions from pairing. r²SCAN, in an earlier build of our DFT code, then aged each by keeping whichever of over 100 local disturbances lowered it, and r²SCAN+rVV10 relaxed it to zero stress. This record uses 2 of them.", "check_against_measurements": "We found no measured energy of solution or charge level to check these against. Ten ions' bonds in silica, two silicate glasses and As₂Se₃ were a mean of 3.7% from those in X-ray absorption, and mostly too long, which missed our mark of 3%. The measured ions have compensating charges nearby, which these lack, and six are in a glass of another composition.", "known_errors": "Cells scatter by a median 0.14 eV, and in 10 trials another seed's first search moved the stablest energy by a mean of 0.15 eV (each about 6% of a typical one), and at worst by 0.65 eV. In cells four times as large, 9 energies at charge +1 moved by a mean of 0.02 eV (about 1%), 16 at +2 by 0.10 eV (2%), and 10 at higher charges by 0.25 eV (5%), and at worst by 0.53 eV. About a tenth of charged sites have a potential that is centred away from the guest, and can be further off. VASP's r²SCAN, at the same structures, differed from 21 energies of solution by a mean of 0.04 eV (1.5%). A search twice as hard found a site over 0.1 eV lower for 16 of 81 charges, and ended that much higher for 3. Real films have rarer and deeper sites, and other defects, than a few small cells do, and their density may differ.", "film_alone": {"atoms_in_a_cell": {"O": 63, "Sr": 21, "Ti": 21}, "density_g_per_cm3": 4.22, "r²SCAN_permittivity_at_Γ_as_a_median_of_three_cells": {"static": 15.32, "optical": 3.8}, "gap_at_Γ_eV": {"r²SCAN": 3.57, "r²SCAN+rVV10": 3.56, "PBEsol": 3.17, "HSE06": 4.8, "DD-PBE0": 5.67}}, "definitions": "An energy of solution is that of moving one atom from its own crystal (bcc K, relaxed in each semilocal method on a dense mesh), or from the vacuum, to the lowest site found in a cell. Any electrons go to or from the middle of that method's gap. A real contact sets another Fermi level, and each eV higher adds the charge × 1 eV, so a negative energy needn't mean that the metal dissolves. A charge is the whole cell's, and needn't be the guest's oxidation state. Its images are corrected by Kumagai and Oba's scheme. Charges from 0 to +1 were tried. A learned potential relaxed over 100 starts in a cell, in its voids and its bonds, and at each charge r²SCAN relaxed the lowest few and some others. The guest replaces no atom, so a slow reaction with the film could end lower. A charge has values only if r²SCAN leaves no loose electron, hole or spin in the film in at least half of the cells, though the film's own bonds may take up or give a pair of electrons. A level under 0 or over the gap lies in a band. Two of the film's atoms count as bonded up to 0.33 Å over their covalent radii's sum, unless both are Si, Ge, B or P and they share two or more N, O or C neighbours. A bond is listed as broken or made only if their distance also changes by over 0.5 Å, and a metal's contacts with metals, Si or Ge aren't listed.", "stablest_charge_at_mid-gap": {"r²SCAN": "+1", "r²SCAN+rVV10": "+1", "PBEsol": "+1", "HSE06": "+1", "DD-PBE0": "+1"}, "its_mean_energy_of_solution_eV": {"from_its_crystal": {"r²SCAN": -1.8, "r²SCAN+rVV10": -2.03, "PBEsol": -1.61}, "from_the_free_atom": {"r²SCAN": -2.65, "r²SCAN+rVV10": -2.95, "PBEsol": -2.54, "HSE06": -2.4, "DD-PBE0": -2.45}}, "references'_moments_μB": {"the_free_atom": 1.0}, "methods_agree_on": {"the_sign_from_its_crystal": true, "the_sign_from_the_free_atom": true}, "by_charge": {"+1": {"mean_from_its_crystal_eV": {"r²SCAN": -1.8, "r²SCAN+rVV10": -2.03, "PBEsol": -1.61}, "mean_from_the_free_atom_eV": {"r²SCAN": -2.65, "r²SCAN+rVV10": -2.95, "PBEsol": -2.54, "HSE06": -2.4, "DD-PBE0": -2.45}, "r²SCAN_lowest_sites": {"cell 1": {"from_its_crystal_eV": -2.09, "charge_correction_in_that_eV": 0.1, "film's_bonds_changed": {"broken": {"Sr–O": 12, "Ti–O": 2}, "made": {"Sr–O": 9, "Ti–O": 2}}, "neighbours_Å": "O 2.60, O 2.67, O 2.69, O 2.73, O 2.86, O 2.94, O 3.15", "guest's_Bader_charge_e": 0.84, "cell's_moment_μB": 0, "atoms_within_3.6_Å_of_the_guest_xyz": "O -1.61 1.95 0.60; O -1.22 -1.94 -1.38; O 1.48 -1.72 -1.45; O 1.88 0.39 1.94; O -0.32 -2.62 1.11; O 2.23 1.13 -1.54; O -0.56 2.18 -2.21; Ti -2.11 -2.56 0.25; Ti 2.87 -0.62 -1.73; Sr 2.31 2.53 0.46; Sr 2.13 -2.77 0.68"}, "cell 2": {"from_its_crystal_eV": -1.51, "charge_correction_in_that_eV": 0.13, "film's_bonds_changed": {"made": {"Sr–O": 1}}, "neighbours_Å": "O 2.50, O 2.56, O 2.67, O 2.70, O 2.77, O 2.94, O 2.97, O 3.05, Sr 3.13", "guest's_Bader_charge_e": 0.81, "cell's_moment_μB": 0, "atoms_within_3.6_Å_of_the_guest_xyz": "O 2.40 -0.69 0.12; O 0.03 -0.63 2.48; O -1.83 -1.37 -1.37; O -1.45 1.80 1.40; O -1.85 1.61 -1.29; O 2.12 1.93 -0.64; O 0.86 -2.79 -0.55; Ti 2.68 0.28 -1.37; O 1.41 0.29 -2.69; Sr -3.05 -0.20 0.66; Ti -0.85 0.98 3.06; Sr 0.17 -1.81 -2.83; Ti -1.81 2.94 -0.11; Sr 0.22 2.40 -2.53"}}}}, "charges_with_no_value": {"0": "In r²SCAN an electron lies in the film, away from the guest, in most or all of the cells."}, "run_times": ["the guest's starting places, by geometry alone, 2 runs: 7 s each on 4 vCPUs (Intel Xeon).", "relaxations with a learned potential, and not DFT, 8 runs (106 atoms): 6 to 23 s each on one shared H100.", "relaxations at each charge, in r²SCAN at the searches' cutoff, in our DFT code, 2 runs (106 atoms): 612 to 778 s each on 8 vCPUs (AMD EPYC).", "single points in r²SCAN, then r²SCAN+rVV10, then PBEsol, with the search for lower states, in our DFT code, 4 runs (105 to 106 atoms): 100 to 145 s each on 8 vCPUs (AMD EPYC).", "single points in HSE06, then DD-PBE0, with the search for lower states, in our DFT code, 2 runs (105 atoms): 17 to 21 s each on one H200.", "single points in HSE06, then DD-PBE0, with the search for lower states, in our DFT code, 2 runs (106 atoms): 16 to 17 s each on one H100.", "relaxations of the film with the guest taken out, in r²SCAN at the searches' cutoff, in our DFT code, 2 runs (105 atoms): 59 to 70 s each on 4 vCPUs (AMD EPYC, AMD EPYC 9755).", "single points in r²SCAN, with the search for lower states, in our DFT code (105 atoms): 306 s on 8 vCPUs (Intel Xeon).", "the free atom in r²SCAN, in our DFT code (1 atoms): 40 s on 8 vCPUs (AMD EPYC).", "the free atom in r²SCAN+rVV10, in our DFT code (1 atoms): 37 s on 8 vCPUs (AMD EPYC).", "the free atom in PBEsol, in our DFT code (1 atoms): 19 s on 8 vCPUs (AMD EPYC).", "the free atom in HSE06, in our DFT code (1 atoms): 25 s on 8 vCPUs (AMD EPYC).", "the free atom in DD-PBE0, in our DFT code (1 atoms): 28 s on 8 vCPUs (AMD EPYC).", "the guest's own crystal, relaxed in r²SCAN, in our DFT code (1 atoms): 12 s on 8 vCPUs (AMD EPYC).", "the guest's own crystal, relaxed in r²SCAN+rVV10, in our DFT code (1 atoms): 15 s on 8 vCPUs (AMD EPYC).", "the guest's own crystal, relaxed in PBEsol, in our DFT code (1 atoms): 11 s on 8 vCPUs (AMD EPYC)."]}